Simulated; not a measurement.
{"formula": "Cu2GaAlO4", "space_group": "P-3m1", "property": "point defect", "of": {"defect": "Ga on Al's site"}, "method": {"name": "r²SCAN supercell at one k-point, searched from several starting structures in PBEsol, corrected for its size, and set against HSE06's band edges", "program": "VASP 6.6.1, with our DFT code for the band edges and the permittivity, and pydefect 0.10.1 for the correction"}, "notes": ["Charges from +2 to −2 were calculated, in a supercell of 96 atoms whose images lie 10.1 Å apart. There, at one mean-value k-point, away from Γ, VASP relaxed 15 defect structures with PBEsol, and then, with r²SCAN, the best at each charge that the defect held. A relaxation stops, often at its first step in the second functional, once it is predicted to gain under 4 meV more in the first or 8 meV in the second, and that gain is counted. One that runs out of steps may have up to 50 meV left. The size correction (after Kumagai and Oba) uses a static permittivity of 6.8 to 10.7 by axis.", "O₂ is taken as no richer than at 1000 K and 1 bar, and all else is at 0 K.", "An electron that might trap itself beside it wasn't sought. Only the nearest neighbours are listed, so longer bonds may be left out. HSE06 often makes so wide a gap too narrow, by a few tenths of an eV or, in the widest, by over 2 eV, so levels may lie further from one edge or both than is given, and one just inside the true gap may be missed. The edges' error also passes into the formation energies of charged states, and of those with a shallow or localised carrier.", "The remaining notes are on the crystal's structure and ground state.", "r²SCAN binds monovalent Cu in oxides too weakly against divalent Cu and the metal, by about 0.1 eV for each Cu atom in our test against measurement. So it makes Cu₂O unstable against CuO and Cu, though the real one is stable.", "r²SCAN puts Cu's and Ag's filled d levels too high, so such a compound's gap is typically 0.8 to 1.5 eV too narrow, and can close."], "values": {"host_band_gap_eV": 2.89, "stable_charges": [0], "transition_levels": [], "formation_energy_with_fermi_level_at_valence_band_top_eV": {"0": 0.06}, "formation_energy_with_fermi_level_in_mid_gap_eV": 0.06, "growth_for_these_energies": {"favours_the_defect": "most", "chemical_potentials_from_elements_at_0_K_eV": {"Ga": -2.76, "Al": -5.87}, "in_equilibrium_with": ["the phases into which the crystal would decompose, in its place", "solid CuAlO₂ from the Materials Project", "solid CuGaO₂ from the Materials Project"]}}, "structure": {"cell": {"a": 2.905, "c": 11.375}, "sites": [["Cu", "2d", "1/3", "2/3", 0.2534], ["Ga", "1a", 0, 0, 0], ["Al", "1b", 0, 0, 0.5], ["O", "2d", "1/3", "2/3", 0.0905], ["O", "2d", "1/3", "2/3", 0.4167]], "relaxed_in": "r²SCAN", "starting_structure": "a calculated one from the Open Quantum Materials Database"}, "ground_state": {"method": "r²SCAN", "program": "our DFT code", "energy_above_hull_meV_per_atom": 10, "magnetic_order": "none"}, "notes_on_the_results": {"notes": ["Aligned by the mean electrostatic potential, HSE06's valence-band top lies 0.84 eV below r²SCAN's, and its conduction-band bottom 0.31 eV above r²SCAN's, whose gap is 1.74 eV with the supercell's settings. Unless it is said below, a deep level stays put while those edges move, so its depth changes by that edge's shift.", "The defect is neutral at every Fermi level, with no level in the gap.", "At a charge of 0, it has 6 O at 2.00 Å, where Al had 6 O at 1.93 Å.", "These energies put the crystal 10 meV per atom above its competing phases of other formulas, which is within the functional's error, so it is taken as level with them, which narrows the chemical potentials' range or fixes them."], "on_the_method": {"known_error": "This sort of defect wasn't checked systematically, but donors' levels deeper than 0.1 eV were 0.4 eV from measured ones on average, and anion vacancies' 0.6 eV; formation energies were 0.5 eV off for Schottky and Frenkel pairs, nearly all in halides, and a like calculation of neutral oxygen vacancies was 0.8 eV off."}}, "run_times": {"this_property": ["Our DFT code, r²SCAN single point (8 atoms, 128 k-points): 5 s on 4 vCPUs (AMD EPYC).", "Our DFT code, HSE06 single point with band energies (8 atoms, 128 k-points, bands at 3 k-points): 24 s on 16 vCPUs (AMD EPYC).", "Our DFT code, r²SCAN single point with band energies (8 atoms, 300 k-points, bands at 4 k-points): 7 s on 4 vCPUs (AMD EPYC).", "Our DFT code, r²SCAN DFPT Γ-point phonons, permittivity and Born charges with their ground state (8 atoms, 225 k-points, further k-points of its own for the field's response): 20 s on 16 vCPUs (AMD EPYC).", "pydefect, finite-size charge corrections, 13 runs: 2 to 3 s each on 4 vCPUs (AMD EPYC), summing to 38 s.", "Its runs, timed or not, include those on the perfect crystal, and any on an element, but not those behind its hull of competing phases."]}}